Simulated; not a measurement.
{"formula": "NpB2O6", "space_group": "C2", "property": "relaxed structure and formation energy", "method": {"name": "r²SCAN+rVV10", "program": "dft", "known_error": "On compounds of Pa to Cm in our tests, with or without rVV10, it missed over 50 measured formation enthalpies by 0.07 to 0.08 eV per atom and 147 volumes by 2.2% on average."}, "notes": ["A learned potential took the relaxation's first steps, and DFT finished it. No distortion of lower symmetry was looked for, except any that an order of spins or orbitals brings, so the crystal may be unstable against one.", "The values with spin–orbit coupling rest on a further run, with no atom moved and the spins started along c. All the others leave it out. With Pa to Cm we haven't tested the coupling's effect on the formation energy against measurement, and it can differ much between functionals and between programs.", "The hull is built from a list of measured and predicted phases of these elements, in the same method. Most of those were relaxed by a learned potential and then loosely by DFT, which in a few left the potential's cell as it was.", "In our tests the cohesive energies of Th to Cm missed by up to 1 eV per atom.", "A label such as O1 counts that element's sites, in the structure's order.", "The formation energy is relative to α-Np, α-rhombohedral B and O₂ molecules.", "A partly filled 5f shell has several states in r²SCAN, and a calculation can end in one that is up to 0.1 eV per atom above the lowest, with another gap and another ranking of the magnetic orders.", "The moments on neptunium are the spins alone, without the orbital moment, which opposes the spin and is usually as large or larger. The real moments on neptunium, and their order, may be quite different, or they may vanish.", "Neptunium has no stable isotope, so this crystal is radioactive.", "Its gap is called direct or indirect in the zone of the magnetic cell, which is twice as large as the crystal's primitive cell and folds its bands. r²SCAN puts the filled 5f levels of neptunium too high and the empty ones too low, so the real gap may be much wider than r²SCAN's, as it was by 1.5 to 2 eV in our tests of three dioxides.", "With spin–orbit coupling a gap in r²SCAN+rVV10 is usually too narrow, so it needn't be nearer the real one than the gap without.", "r²SCAN+rVV10 can choose the wrong magnetic order, or give one to a crystal that really has none."], "caution": "Some of these results are doubtful; see the notes after them.", "structure": {"cell": {"a": 10.246, "b": 4.152, "c": 5.551, "beta": 108.33}, "sites": [["Np", "2a", 0, 0, 0], ["B", "4c", 0.1988, 0.5941, 0.3988], ["O", "4c", 0.0946, 0.4833, 0.2076], ["O", "4c", 0.1134, 0.9952, 0.821], ["O", "4c", 0.2148, 0.9251, 0.4009]], "relaxed_in": "r²SCAN+rVV10", "before_relaxation": {"source": "a guess, made by putting other elements into another crystal's structure, and relaxing or resizing it with learned potentials", "space_group": "C2", "cell": {"a": 10.83, "b": 4.162, "c": 5.816, "beta": 111.82}, "sites": [["Np", "2a", 0, 0, 0], ["B", "4c", 0.1991, 0.5907, 0.397], ["O", "4c", 0.0987, 0.4807, 0.202], ["O", "4c", 0.1047, 0.9948, 0.8288], ["O", "4c", 0.2111, 0.9221, 0.4091]]}}, "values": {"formation_energy_eV_per_atom": -2.76, "energy_above_hull_meV_per_atom": 0, "cohesive_energy_eV_per_atom": 6.61, "band_gap_eV": 1.1, "gap_is_direct": true, "least_direct_gap_eV": 1.1, "density_g_per_cm3": 5.26, "volume_Å3_per_atom": 12.45, "magnetic_order": "antiferromagnetic", "kind_of_order_is_decided_in_this_method": false, "net_moment_μB_per_formula_unit": 0.0, "formation_energy_with_spin_orbit_eV_per_atom": -2.768, "band_gap_with_spin_orbit_eV": 0.78, "dimensions_of_bonding": 2, "is_polar": true, "nearest_neighbours_Å": {"B–O": 1.33, "Np–O": 1.75}, "neighbours": {"Np": "8 O (2 at 1.75 and 6 at 2.36 to 2.61 Å, the nearest two 179° apart) [distorted NpO₈ hexagonal bipyramid]", "B": "3 O (1 at 1.33 and 2 at 1.38 Å)", "O1": "1 B at 1.33 Å and 2 Np at 2.36 and 2.48 Å", "O2": "1 Np at 1.75 Å", "O3": "2 B at 1.38 Å (124° apart) and 1 Np at 2.61 Å"}, "lowest_mixture_of_other_formulas": [{"formula": "B2O3", "space_group": "Cmc2_1", "share_of_atoms": 0.556, "formation_energy_eV_per_atom": -2.582, "structure_is_from": "the Materials Project"}, {"formula": "NpO3", "space_group": "I4/mcm", "share_of_atoms": 0.444, "formation_energy_eV_per_atom": -2.945, "structure_is_by_analogy": true}], "energy_above_that_mixture_meV_per_atom": -16}, "notes_on_the_results": {"notes": ["The lowest orders that were compared lie within 1 meV per magnetic atom of each other, so in this method the crystal would order only below about 10 K, if at all, unless other pairs of spins couple more strongly.", "Through its 8 O, Np shares edges with 2 Np and 2 B, and corners with 4 B. Through its 3 O, B shares an edge with 1 Np, and corners with 2 Np and 2 B (B–O–B 124°).", "The strongest bonds, judged by their lengths, form layers, and the shortest contact between those is B–O at 2.61 Å.", "Another structure of this formula, one built by analogy in space group C2/c, is level with the crystal, and has nearly the same volume.", "The magnetic order is undecided, since the lowest states are too close to rank with confidence.", "The gap depends on the order: in r²SCAN+rVV10 and on the same k-points, another state, with a net moment of 1.0 μB per formula unit, has a gap that is 0.12 eV narrower."]}, "run_times": {"relaxation_and_ground_state": ["The learned potential PET-OMat, first guess at the structure, which DFT may not use (9 atoms): 9 s on 4 vCPUs (AMD EPYC).", "r²SCAN+rVV10 single point, 8 runs (9 atoms): from 8 s (120 k-points, light settings) to 50 s (80 k-points, spin-polarised) on 4 vCPUs (AMD EPYC), summing to 2.6 min.", "r²SCAN+rVV10 single point, 23 runs (spin-polarised): from 11 s (9 atoms, 192 k-points, light settings) to 66 s (18 atoms, 96 k-points, light settings) on 16 vCPUs, summing to 10 min.", "r²SCAN+rVV10 relaxation, 7 runs (spin-polarised): from 28 s (9 atoms, 200 k-points, 2 steps) to 5.5 min (18 atoms, 48 k-points, 17 steps) on 16 vCPUs (AMD EPYC), summing to 13 min.", "r²SCAN+rVV10 single point with band energies, 3 runs (18 atoms, spin-polarised): from 41 s (32 k-points, bands at 13 k-points) to 90 s (192 k-points, bands at 189 k-points) on 16 vCPUs, summing to 3.3 min.", "r²SCAN+rVV10+SOC single point with band energies, 2 runs (18 atoms, 32 k-points): 87 s (bands at 13 k-points) and 5.8 min (with a search for the band edges over many further k-points) on 16 vCPUs (AMD EPYC).", "Together these used 9.3 vCPU-hours."]}}